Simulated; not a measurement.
{"material": "amorphous SiO₂/largely crystalline HfO₂ with an oxide layer of 75% Ta and 25% In", "family": "dipole layers between amorphous silica and largely crystalline hafnia", "design": {"dopant": "In", "codopant": "Ta", "share": 75}, "added_cations_1e14_per_cm2": {"In": 1.81, "Ta": 5.44}, "method": "Learned potentials made this structure. NEP89 quenched the two films, and PET-MAD relaxed them, and then, with every mass set to 25 u, melted the middle of the stack at 5000 K, held it at 3200 K for 4.5 ps, cooled it to 1400 K in 9 ps and then to 100 K, and relaxed it. r²SCAN at 500 eV (PAW, Γ point, dipole correction) then relaxed it for up to 12 steps, towards 0.12 eV/Å. Atoms tagged 0 stayed where the potentials put them, and those tagged 2 moved as one body. The undoped stacks' and crystalline oxides' values were calculated beforehand in the DFT code, with the same PAW files. A threshold shift is the vacuum step of a blank, which is the same stack with a layer of HfO₂, less this stack's.", "check_against_measurements": "This method missed its check: for six elements, differences between mean shifts were 0.32 V off, where 0.25 was allowed and predicting no change gives 0.44. That supports a large change's direction, and not its size. The other quantities are unchecked. No measured shift was compared for In.", "limits": "There is no silicon channel, gate metal or fixed charge, and the layer was put at the interface by hand. The potentials have no explicit long-range electrostatics. PET-MAD's energies favour large dipoles more than r²SCAN's do, so it probably exaggerates differences between layers. The slab's free faces can set its gap. The melt's height is fixed by an assumed volume for each oxide, which the added thickness mostly repeats.", "note": "This is one small glass. Its step scatters from glass to glass by 0.6 to 1.2 V, depending on the layer, so only the mean of many is a prediction. A state's shares are as the DFT code divides it among the atoms, and another division would give other shares.", "zero_of_the_shifts": "The blank only adds HfO₂ to HfO₂, which should shift nothing, yet its vacuum step lies 0.26 ± 0.05 V from that of the stack with no layer, for an unknown cause. So the zero of these shifts is unsure by about that much, and those from the blank were mostly more negative than the measured ones. This layer's mean shift is negative from the blank and positive from the stack with no layer, so the calculation doesn't show which way it moves a threshold.", "threshold_shift_of_all_cells_V": {"mean": -0.148, "standard_error": 0.063, "cells": 125, "mean_from_the_stack_with_no_layer": 0.108}, "r2SCAN": {"vacuum_step_hafnia_less_silica_eV": -0.878, "slab_gap_eV": 3.194, "highest_filled_state_shares": {"O": 0.94, "Si": 0.0, "Hf": 0.02, "Ta": 0.04, "In": 0.0}, "lowest_empty_state_shares": {"O": 0.51, "Si": 0.07, "Hf": 0.0, "Ta": 0.0, "In": 0.42}, "threshold_shift_V": -0.088, "largest_force_left_eV_per_angstrom": 0.134, "dopants": {"In": {"effective_coordination_number": 3.63, "oxygen_bond_angstrom": 2.051, "share_of_its_oxygens_on_Si": 0.71, "share_of_its_oxygens_on_Hf": 0.0}, "Ta": {"effective_coordination_number": 4.43, "oxygen_bond_angstrom": 1.908, "share_of_its_oxygens_on_Si": 0.37, "share_of_its_oxygens_on_Hf": 0.44}}, "Si_O_Si_bridges": 39, "oxygens_on_one_Si": 18, "O_O_bonds": 0}, "HSE06_on_that_structure": {"vacuum_step_hafnia_less_silica_eV": -0.994, "slab_gap_eV": 4.325}, "structure_from_the_learned_potentials": {"cell_angstrom": [10.5, 10.5, 30.0], "elements": "O Si Si Si O O O Si O O O O O O O Si O O Si Si O O Si O O Si O O Si O Si O Si O Si O O O Si O O O O O Si Si O O O Si O O O O Si O O Si O O O O O Si O Si O Si Si Si O O O O Hf O O O Hf Hf O Hf O Hf Hf O O Hf O O O O Hf O O O O Hf Hf O O O Hf O O Hf O O O O Hf O Hf Hf O O Hf Hf Hf O O O O O O O O O Hf O O Hf Hf Hf Hf O O O O Hf O O O O Ta O O O O Ta Ta O Ta O O O In O O Ta O O O Ta O O In O O O", "tags": "00010101100101010011101101110001011110000001000010010101011110101100010112121211111222221212111212222222112122211212121121221211112122121122211111111111111111111111111111", "positions_angstrom": [[7.743, 0.365, 5.764], [9.655, 6.299, 8.383], [7.18, 1.645, 6.639], [8.184, 6.96, 11.154], [1.966, 5.513, 5.966], [2.835, 3.557, 10.01], [10.245, 7.582, 7.598], [3.024, 9.805, 10.374], [3.446, 0.871, 10.627], [6.762, 8.245, 5.569], [7.498, 1.3, 8.217], [0.956, 1.685, 11.212], [8.402, 5.485, 7.732], [8.199, 0.976, 17.366], [0.429, 5.288, 8.304], [1.205, 2.241, 12.69], [3.124, 0.401, 6.99], [3.268, 7.054, 7.728], [1.675, 9.861, 13.151], [3.549, 2.478, 11.056], [7.192, 5.545, 15.221], [9.973, 4.476, 6.012], [7.295, 3.95, 15.625], [4.309, 7.179, 12.498], [5.882, 6.712, 7.557], [4.9, 8.399, 17.051], [1.29, 0.88, 13.565], [7.177, 10.044, 10.32], [1.796, 0.036, 7.86], [5.55, 1.588, 6.44], [4.544, 6.226, 8.315], [2.006, 9.485, 11.611], [3.195, 3.532, 8.407], [9.091, 6.63, 9.835], [0.427, 7.803, 14.752], [6.648, 3.8, 17.084], [6.596, 7.32, 11.036], [1.057, 1.199, 8.755], [6.973, 10.341, 8.766], [4.412, 6.795, 5.43], [4.245, 4.676, 7.932], [9.366, 8.758, 5.578], [4.045, 2.17, 8.515], [5.02, 2.87, 11.585], [7.913, 9.271, 6.158], [8.308, 4.665, 6.335], [7.144, 5.593, 5.531], [2.264, 9.379, 8.906], [4.052, 5.078, 14.305], [2.872, 6.86, 6.15], [5.365, 10.351, 8.408], [4.545, 6.358, 9.918], [7.734, 9.245, 7.807], [4.352, 8.878, 10.564], [6.051, 6.814, 5.945], [2.731, 2.8, 12.5], [7.751, 3.126, 6.309], [8.518, 9.91, 11.235], [0.447, 8.91, 13.564], [8.158, 0.062, 12.696], [0.062, 0.883, 18.499], [1.903, 3.441, 7.395], [8.384, 5.642, 12.065], [0.908, 4.65, 6.872], [8.844, 8.374, 11.609], [4.977, 7.454, 11.025], [0.64, 10.018, 6.889], [0.274, 8.526, 6.398], [4.538, 0.976, 7.558], [10.493, 1.486, 9.963], [1.712, 7.989, 5.76], [9.544, 2.807, 9.929], [6.706, 3.107, 14.406], [2.173, 5.691, 22.749], [10.359, 2.057, 20.339], [10.146, 2.196, 22.542], [8.828, 9.277, 18.663], [2.174, 9.192, 22.752], [4.618, 2.138, 20.492], [4.692, 5.71, 20.425], [6.038, 3.939, 20.884], [10.081, 5.823, 20.42], [3.704, 0.295, 19.988], [3.64, 9.19, 24.149], [6.304, 0.447, 23.047], [7.419, 2.198, 22.75], [4.891, 5.696, 22.565], [6.304, 7.445, 23.048], [8.861, 0.478, 20.639], [4.934, 0.444, 24.522], [0.55, 8.55, 16.167], [7.75, 3.947, 24.566], [10.051, 9.267, 20.374], [3.556, 7.517, 20.749], [0.472, 3.98, 20.864], [7.416, 9.197, 22.752], [1.091, 9.094, 18.824], [3.639, 2.19, 24.149], [8.896, 2.195, 24.13], [10.189, 7.446, 24.497], [7.748, 0.448, 24.565], [10.145, 5.694, 22.542], [3.638, 5.69, 24.147], [4.891, 9.196, 22.566], [0.877, 7.511, 20.894], [2.089, 0.404, 18.759], [2.491, 7.44, 24.565], [8.664, 6.938, 17.347], [2.492, 3.94, 24.565], [4.935, 7.442, 24.522], [1.06, 0.44, 23.03], [6.11, 7.412, 20.896], [9.856, 9.931, 17.025], [1.06, 3.94, 23.027], [3.55, 3.907, 20.443], [2.491, 0.44, 24.57], [7.019, 3.947, 19.004], [8.896, 5.694, 24.13], [2.22, 7.389, 19.262], [0.913, 5.854, 18.911], [10.19, 3.942, 24.498], [8.69, 2.667, 19.18], [10.187, 0.445, 24.498], [4.935, 3.944, 24.523], [6.401, 9.249, 19.113], [4.892, 2.197, 22.566], [6.02, 0.44, 20.99], [6.355, 7.691, 17.044], [4.905, 9.128, 20.438], [3.836, 2.017, 14.961], [2.174, 2.189, 22.751], [7.461, 7.338, 19.038], [1.059, 7.441, 23.027], [8.895, 9.195, 24.13], [7.442, 0.522, 19.216], [7.418, 5.696, 22.75], [2.989, 9.56, 14.108], [8.43, 5.335, 19.481], [7.75, 7.445, 24.564], [6.304, 3.946, 23.048], [10.145, 9.195, 22.542], [5.99, 2.069, 19.058], [0.915, 0.315, 20.928], [2.635, 0.337, 16.86], [3.824, 0.279, 15.391], [8.874, 3.576, 15.89], [5.122, 9.924, 16.546], [1.923, 2.213, 19.653], [0.459, 3.467, 17.927], [3.592, 6.795, 14.219], [9.627, 2.387, 17.148], [6.769, 8.117, 14.091], [7.893, 7.184, 15.706], [5.612, 0.229, 14.213], [9.514, 7.026, 14.684], [6.036, 5.79, 18.941], [4.842, 3.219, 13.612], [4.104, 7.594, 15.836], [3.943, 8.441, 18.382], [7.212, 9.873, 14.2], [0.09, 3.326, 13.057], [3.34, 5.756, 18.86], [1.72, 6.822, 14.398], [2.184, 4.043, 18.825], [10.37, 1.132, 16.006], [3.203, 3.387, 17.582], [9.403, 4.005, 11.566], [8.335, 9.395, 15.683], [8.879, 7.576, 20.514], [9.654, 0.13, 10.35]]}, "structure_after_r2SCAN": {"cell_angstrom": [10.5, 10.5, 30.0], "elements": "O Si Si Si O O O Si O O O O O O O Si O O Si Si O O Si O O Si O O Si O Si O Si O Si O O O Si O O O O O Si Si O O O Si O O O O Si O O Si O O O O O Si O Si O Si Si Si O O O O Hf O O O Hf Hf O Hf O Hf Hf O O Hf O O O O Hf O O O O Hf Hf O O O Hf O O Hf O O O O Hf O Hf Hf O O Hf Hf Hf O O O O O O O O O Hf O O Hf Hf Hf Hf O O O O Hf O O O O Ta O O O O Ta Ta O Ta O O O In O O Ta O O O Ta O O In O O O", "tags": "00010101100101010011101101110001011110000001000010010101011110101100010112121211111222221212111212222222112122211212121121221211112122121122211111111111111111111111111111", "positions_angstrom": [[7.743, 0.365, 5.764], [9.655, 6.299, 8.383], [7.18, 1.645, 6.639], [8.23, 6.933, 11.139], [1.966, 5.513, 5.966], [2.882, 3.565, 10.017], [10.245, 7.582, 7.598], [3.068, 9.786, 10.344], [3.484, 0.845, 10.59], [6.762, 8.245, 5.569], [7.498, 1.3, 8.217], [1.062, 1.796, 11.135], [8.402, 5.485, 7.732], [8.674, 0.628, 17.242], [0.429, 5.288, 8.304], [1.296, 2.22, 12.655], [3.124, 0.401, 6.99], [3.268, 7.054, 7.728], [1.742, 9.792, 13.096], [3.602, 2.448, 11.03], [7.613, 5.18, 15.089], [9.973, 4.476, 6.012], [7.676, 3.591, 15.512], [4.492, 7.158, 12.458], [5.882, 6.712, 7.557], [5.335, 8.159, 16.858], [1.286, 0.801, 13.427], [7.246, 10.07, 10.323], [1.796, 0.036, 7.86], [5.55, 1.588, 6.44], [4.544, 6.226, 8.315], [2.056, 9.433, 11.557], [3.195, 3.532, 8.407], [9.15, 6.59, 9.844], [0.705, 7.54, 14.598], [7.071, 3.47, 16.989], [6.667, 7.33, 10.919], [1.057, 1.199, 8.755], [6.973, 10.341, 8.766], [4.412, 6.795, 5.43], [4.245, 4.676, 7.932], [9.366, 8.758, 5.578], [4.045, 2.17, 8.515], [5.108, 2.788, 11.492], [7.913, 9.271, 6.158], [8.308, 4.665, 6.335], [7.144, 5.593, 5.531], [2.264, 9.379, 8.906], [4.396, 4.879, 14.168], [2.872, 6.86, 6.15], [5.365, 10.351, 8.408], [4.564, 6.34, 9.91], [7.734, 9.245, 7.807], [4.405, 8.865, 10.509], [6.051, 6.814, 5.945], [2.838, 2.737, 12.502], [7.751, 3.126, 6.309], [8.55, 9.884, 11.301], [0.601, 8.75, 13.524], [8.219, -0.126, 12.83], [0.56, 0.537, 18.37], [1.903, 3.441, 7.395], [8.379, 5.604, 12.042], [0.908, 4.65, 6.872], [8.91, 8.334, 11.569], [5.059, 7.46, 10.961], [0.64, 10.018, 6.889], [0.274, 8.526, 6.398], [4.538, 0.976, 7.558], [10.516, 1.495, 9.984], [1.712, 7.989, 5.76], [9.534, 2.793, 9.948], [6.982, 2.758, 14.328], [2.74, 5.333, 22.618], [10.896, 1.712, 20.197], [10.713, 1.838, 22.411], [9.34, 8.934, 18.583], [2.741, 8.834, 22.621], [5.19, 1.786, 20.376], [5.228, 5.365, 20.292], [6.597, 3.58, 20.761], [10.633, 5.459, 20.285], [4.231, -0.023, 19.922], [4.206, 8.832, 24.018], [6.871, 0.089, 22.916], [7.986, 1.84, 22.619], [5.458, 5.338, 22.434], [6.871, 7.087, 22.916], [9.42, 0.132, 20.536], [5.501, 0.086, 24.391], [0.907, 8.185, 16.052], [8.317, 3.589, 24.435], [10.596, 8.914, 20.262], [4.112, 7.193, 20.598], [1.012, 3.628, 20.727], [7.983, 8.839, 22.621], [1.602, 8.741, 18.726], [4.206, 1.832, 24.018], [9.463, 1.837, 23.999], [10.756, 7.088, 24.366], [8.315, 0.09, 24.434], [10.712, 5.337, 22.411], [4.205, 5.332, 24.016], [5.458, 8.838, 22.435], [1.433, 7.136, 20.764], [2.6, 0.045, 18.691], [3.058, 7.082, 24.434], [9.058, 6.6, 17.187], [3.058, 3.582, 24.434], [5.502, 7.084, 24.391], [1.627, 0.083, 22.899], [6.66, 7.082, 20.76], [10.245, 9.594, 16.885], [1.626, 3.582, 22.896], [4.134, 3.529, 20.189], [3.058, 0.082, 24.439], [7.554, 3.602, 18.886], [9.463, 5.336, 23.998], [2.756, 7.063, 19.128], [1.445, 5.525, 18.754], [10.757, 3.584, 24.367], [9.218, 2.309, 19.048], [10.754, 0.087, 24.367], [5.502, 3.586, 24.392], [6.913, 8.911, 18.948], [5.459, 1.839, 22.435], [6.595, 0.08, 20.853], [6.699, 7.31, 16.885], [5.445, 8.799, 20.304], [3.992, 1.804, 14.823], [2.741, 1.831, 22.62], [7.987, 6.999, 18.944], [1.626, 7.084, 22.896], [9.462, 8.837, 23.999], [7.986, 0.172, 19.125], [7.985, 5.338, 22.619], [3.074, 9.504, 14.023], [8.984, 4.982, 19.34], [8.316, 7.087, 24.433], [6.871, 3.588, 22.917], [10.712, 8.837, 22.411], [6.532, 1.712, 18.931], [1.48, -0.018, 20.778], [3.28, 0.009, 16.851], [4.169, 0.067, 15.182], [9.243, 3.147, 15.739], [5.736, 9.606, 16.159], [2.436, 1.908, 19.415], [0.936, 3.16, 17.737], [3.857, 6.571, 14.121], [10.118, 2.046, 17.011], [7.0, 7.896, 14.061], [8.234, 6.864, 15.574], [5.711, 0.032, 13.904], [9.821, 6.723, 14.503], [6.576, 5.443, 18.837], [5.109, 2.981, 13.537], [4.375, 7.451, 15.698], [4.437, 8.229, 18.225], [7.3, 9.653, 14.351], [0.202, 3.326, 13.051], [3.883, 5.45, 18.731], [1.986, 6.587, 14.175], [2.701, 3.742, 18.602], [10.878, 0.767, 15.902], [3.629, 3.249, 17.241], [9.447, 3.978, 11.602], [8.663, 9.034, 15.636], [9.431, 7.211, 20.382], [9.718, 0.152, 10.489]]}, "run_times": ["melt and quench of 2 cells with the learned potential PET-MAD, 64 runs (170 atoms): 2,376 to 5,275 s each on 4 vCPUs (AMD EPYC, Intel Xeon).", "r²SCAN relaxation, 128 runs (170 atoms): 103 to 959 s each on 16 vCPUs (AMD EPYC, Intel Xeon).", "HSE06 single point, 4 runs (170 atoms): 453 to 756 s each on 16 vCPUs (AMD EPYC, Intel Xeon)."]}